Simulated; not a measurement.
{"film": "amorphous InGaZnO₄ of low density (4.75 g/cm³)", "defect": "one added H", "method": "Plane-wave PAW DFT in VASP 6.6.1, with the potentials In_d, Ga_d_GW, Zn, O and H, at 450 eV, in a periodic amorphous cell of about 72 metal atoms, made self-consistent at the one k-point (¼, ¼, ¼). Each run begins with a rough one in PBEsol, which in a charged cell gives a BRMIX warning, as it starts from neutral atoms. Every run is a single point at a structure that r²SCAN relaxed in our DFT code, in a cell that a learned potential had quenched. A defect's structure is a minimum from a search about one site. It needn't be the lowest there, nor its charge the stable one. The cell has one defect for about 100 O, and a uniform background cancels any charge. Its O are matched to the perfect film's by the least movement, which also names any vacant site, and a distance from the defect is from the nearest of that site and its H. r²SCAN and LAK are meta-GGAs, and HSE06 is a screened hybrid. A quadrupole coupling, as NMR sees it, is C_Q = eQV_zz/h, where V_zz is the largest principal value in size of the electric field gradient at the nucleus, with the atoms at rest and no spin. η is that tensor's asymmetry, from 0 to 1, and near 1 the sign of C_Q means little. Q is 2.85783 for ²H, −25.58 for ¹⁷O, 772 for ¹¹⁵In, 107 for ⁷¹Ga and 122 for ⁶⁷Zn, in mb (Pyykkö, Mol. Phys. 116, 1328, 2018), the last good to 8%. The cores are frozen, so their polarisation is left out. The atoms described are any H, any hydroxyl's O, the nearest metal to any H on metal and, where electrons are trapped, the nearby metal or pair of metals whose spheres gain most s electrons in r²SCAN. Beside an H, those must also match the metals that hold the electrons in our DFT code. If that leaves no O or no metal, the most changed one is added, which is that within 4 Å whose 1s level the defect moves most, up or down. In, Ga and Zn count as bonded to O within 2.65, 2.35 and 2.5 Å, and to H within 2.45, 2.2 and 2.25, and H to O within 1.3.", "film's_making": "The film is modelled by 8 cubic, periodic and stoichiometric cells of 168 atoms, with no surface and no hydrogen of their own. A learned potential cooled each from a melt, at 10 K/ps from 1,900 to 700 K, in a swollen box that it then released, which left it less dense, with wider voids. r²SCAN relaxed the cells to zero pressure, though a cube keeps a shear stress of about 1 GPa, and aged them: it put a vacancy (neutral, and +2) or a proton at each O, or a hydride beside each metal atom, relaxed, undid that and relaxed again, and kept any form that was over 0.04 eV lower with no O–O or metal–metal bond. A wider search can still find lower ones. A sputtered or ALD film isn't made so, and its structure may differ.", "known_errors": "Against PySCF's r²SCAN with all electrons in 11 small molecules, the gradients at In, Ga and Zn were on average 10 to 12% too small with the usual potentials, and 2 to 4% with semicore ones, which free the next s and p shells. With either they were about 4% too small at O, and 3% too large at H. In four cells of amorphous InGaZnO₄, semicore potentials raised In's by 10%, Ga's by 9% and Zn's by 4%. No value here is corrected for that. In five defects' cells with the usual potentials, a cutoff of 600 eV or four k-points moved an element's in r²SCAN by under 1% on average. No larger cell was tried, and no second code has repeated a film.", "lab_check": "Against seven measured couplings of Zn, Ga and O in crystalline oxides and hydroxides, r²SCAN's median miss was 20%, which misses our bar of 15%, LAK's 20% and HSE06's 18%. r²SCAN's were 20 to 26% too small at three Ga, 43% at the one Zn, and up to 17% too large at three O. With semicore potentials, which we tried afterwards, its median miss was 18%. We found none at In or H, or in a film.", "series": "Quadrupole couplings: added H atoms in amorphous InGaZnO₄ of low density (4.75 g/cm³)", "cell": {"name": "cell 4, site 166", "atoms_with_no_defect": "In24 Ga24 Zn24 O96", "side_Å": 13.71, "film's_density_g/cm³": 4.75}, "charge": "−1", "hydrogen_is": "a hydroxyl", "atoms_within_4_Å_of_the_defect_or_described_below,_by_their_numbers_in_this_cell,_xyz_in_Å": "H 168: 0.00 0.00 0.00; O 113: 0.52 0.77 -0.29; O 118: -1.01 -1.43 -0.77; O 108: -1.39 -0.03 1.76; Ga 25: 1.14 0.28 -1.94; Zn 49: -0.85 2.24 -0.21; In 19: -0.82 -2.08 1.40; O 161: 1.69 -1.55 -1.76; Zn 63: -0.13 1.17 2.68; O 85: 1.41 -1.92 1.77; In 3: -2.60 -0.28 -1.55; Ga 26: 0.10 -2.57 -1.72; O 164: -2.28 1.81 -1.35; O 146: -0.09 0.12 -3.35; O 130: 1.86 0.82 2.70; O 166: -0.63 2.85 1.71; O 139: 0.54 3.55 -0.67; Zn 58: -3.25 -0.21 1.73; O 138: 2.47 1.28 -2.63; O 105: 0.71 -3.76 -0.45; In 11: 2.46 -2.97 0.28; Ga 31: 2.14 -0.94 3.20", "about_this_form": ["Its H is bonded as at charge +1, and metals nearby trap the two further electrons. Except in Ga-rich films with no In, such forms nearly always lie over their site's form at +1 in HSE06, even with the Fermi level at the conduction edge."], "nuclei": [{"nucleus": "²H of atom 168", "is": "a hydroxyl's H", "neighbours_(and_how_many_O_each_metal_has)": "nearest O at 0.975 and 1.91 Å; its O has Ga at 1.83 Å (4 O), Zn at 2.01 Å (4 O)", "C_Q_MHz": {"r²SCAN": 0.265, "LAK": 0.265, "HSE06": 0.266}, "η": {"r²SCAN": 0.05, "LAK": 0.05, "HSE06": 0.05}}, {"nucleus": "¹⁷O of atom 113", "is": "a hydroxyl's O", "neighbours_(and_how_many_O_each_metal_has)": "Ga at 1.83 Å (4 O), Zn at 2.01 Å (4 O); H at 0.975 Å", "from_the_defect_Å": 0.97, "in_the_perfect_film": "Ga at 1.80 Å (4 O), Zn at 1.96 Å (4 O), In at 2.06 Å (4 O)", "moved_from_there_Å": 0.04, "in_the_perfect_film_in_r²SCAN": {"C_Q_MHz": 4.28, "η": 0.61}, "C_Q_MHz": {"r²SCAN": 5.18, "LAK": -5.37, "HSE06": 5.3}, "η": {"r²SCAN": 0.99, "LAK": 0.89, "HSE06": 0.97}}, {"nucleus": "¹¹⁵In of atom 19", "is": "a metal with a share of the trapped electrons", "neighbours": "O at 2.15, 2.27 and 2.28 Å; nearest metal In at 3.06 Å", "from_the_defect_Å": 2.64, "in_the_perfect_film": "O at 2.03, 2.06, 2.07 and 2.09 Å; nearest metal Zn at 3.02 Å", "moved_from_there_Å": 1.57, "s_electrons_gained_in_r²SCAN": 0.22, "in_the_perfect_film_in_r²SCAN": {"C_Q_MHz": 170, "η": 0.38}, "C_Q_MHz": {"r²SCAN": -286, "LAK": -292, "HSE06": -308}, "η": {"r²SCAN": 0.35, "LAK": 0.34, "HSE06": 0.35}}], "other_atoms_within_4_Å": {"columns": "the atom (and its neighbours), its distance from the defect in Å, C_Q in MHz in the perfect film in r²SCAN, the same here in r²SCAN, LAK and HSE06, and η here in r²SCAN", "rows": ["O 118 (In2Ga) 1.91 4.94 4.68 4.44 4.88 0.67", "O 108 (InZn2) 2.24 5.25 4.49 4.22 4.64 0.72", "Ga 25 (4 O) 2.26 -23.2 -18.5 -18.3 -19.2 0.71", "Zn 49 (4 O) 2.41 -20.5 -23.4 -23.6 -24.6 0.18", "O 161 (InGa2Zn) 2.89 2.57 2.93 2.74 3.08 0.41", "Zn 63 (4 O) 2.93 -16.5 9.0 9.1 9.2 0.93", "O 85 (In2Ga) 2.97 5.95 6.17 5.70 6.46 0.34", "In 3 (5 O) 3.04 -174 -145 -142 -152 0.30", "Ga 26 (4 O) 3.09 -18.1 14.0 14.0 14.5 0.98", "O 164 (In2Zn) 3.20 5.42 5.36 4.87 5.59 0.51", "O 146 (Ga2Zn) 3.36 4.22 4.35 4.07 4.51 0.73", "O 130 (InGaZn) 3.38 5.52 5.78 5.25 6.03 0.37", "O 166 (GaZn3) 3.38 -1.52 -1.51 -1.43 -1.61 0.78", "O 139 (InGaZn) 3.66 3.20 3.11 2.86 3.24 0.67", "Zn 58 (3 O) 3.69 49.5 48.8 49.5 49.6 0.55", "O 138 (GaZn2) 3.82 4.68 4.68 4.41 4.76 0.38", "O 105 (InGaZn) 3.86 4.93 4.70 4.40 4.94 0.33", "In 11 (5 O) 3.86 -227 195 190 210 0.99", "Ga 31 (4 O) 3.96 -15.6 11.0 10.9 11.4 0.86"]}, "run_times": ["r²SCAN ground state, with core levels and field gradients, in VASP, 2 runs (168 to 169 atoms): 566 to 688 s each on 16 vCPUs (AMD EPYC, Intel Xeon).", "LAK ground state, with core levels and field gradients, in VASP (169 atoms): 1,032 s on 16 vCPUs (AMD EPYC).", "HSE06 ground state, with core levels and field gradients, in VASP (169 atoms): 3,128 s on 16 vCPUs (AMD EPYC)."]}